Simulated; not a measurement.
{"formula": "Si3N4", "space_group": "P31c", "property": "a dopant's or impurity's charge states, levels and formation energy", "of": {"defect": "interstitial Mg"}, "series": ["Guests between the atoms in Si3N4 (P31c)", "Mg between the atoms in different crystals"], "results": {"r²SCAN": {"method": {"name": "r²SCAN supercell at one k-point, searched from several starting structures in PBEsol, corrected for its size, and set against HSE06's band edges, with the energies of the states that are stable or nearly so from a larger supercell of 168 atoms", "program": "VASP 6.6.1 for the supercells and the alignment of the band edges, and our DFT code for the host's permittivities, gap in HSE06 and competing phases, with our own scripts for the search, the relaxations and the size correction", "known_error": "As it's run here, against 10 measured levels of interstitials (all in Si or Ge), this method was 0.08 eV off on average, or 7% of the gap (18% at worst), where guessing mid-gap is 27% off. Any that it didn't find in the gap (2) count as at its edge. That passed our mark. The tests of the method as it's run here weren't blind: the calculation, and our rules for which values count, were refined after results on those cases had been seen, though nothing was fitted to them. Formation energies were checked only for 8 interstitial 3d metals in Si, and were 0.43 eV (16%) from measured ones on average, and mostly too low.", "formation_energies": "They are VASP's, all lowered by 0.01 eV, which is our DFT code's difference from it on single points at a charge of +2, each with its own elements. That is because VASP's PAW files here are lighter."}, "values": {"host_band_gap_in_HSE06_eV": 6.13, "stable_charges": null, "transition_levels": [{"charges": "+2/0", "above_valence_band_eV": null, "below_conduction_band_eV": null}], "formation_energy_with_fermi_level_at_valence_band_top_eV": {"+2": -3.76, "+1": 0.9, "0": null}, "formation_energy_with_fermi_level_in_mid_gap_eV": 2.37, "growth_for_these_energies": {"favours_the_defect": "most", "chemical_potentials_from_elements_at_0_K_eV": {"Mg": -1.0}, "in_equilibrium_with": ["elemental Si", "solid MgSiN₂ from the Materials Project"]}}, "bader_charges": {"method": "Bader's partition of r²SCAN's density in our DFT code, on VASP's structures and spins, in units of e. They are usually much smaller than formal charges.", "by_the_cell's_charge": {"+2": {"guest": 1.75, "nearest_neighbours": [{"element": "N", "count": 7, "mean_charge": -2.42}]}, "−1": {"guest": 1.71, "nearest_neighbours": [{"element": "N", "count": 4, "mean_charge": -2.39}]}, "−2": {"guest": 1.7, "nearest_neighbours": [{"element": "N", "count": 4, "mean_charge": -2.4}]}, "−3": {"guest": 1.7, "nearest_neighbours": [{"element": "N", "count": 4, "mean_charge": -2.4}]}, "−4": {"guest": 1.7, "nearest_neighbours": [{"element": "N", "count": 4}]}}}, "second_code": {"method": "Our DFT code repeated the stable states in r²SCAN as single points on VASP's structures and spins, with its own PAW files and its own energies of the elements. It then searched each for a lower electronic state, with the spin free and the atoms held. The structures, the band edges, any change in a larger supercell and any hydrogen-like estimate are taken from the first calculation, so those aren't checked.", "formation_energy_from_the_elements_in_mid_gap": {"VASP_eV": 1.39, "dft_eV": 1.37, "difference_as_percent": -1.1}, "search_by_charge": {"+2": "It found no state more than 0.05 eV lower.", "−1": "It found no state more than 0.05 eV lower.", "−2": "It found no state more than 0.05 eV lower.", "−3": "It found no state more than 0.05 eV lower.", "−4": "It found no state more than 0.05 eV lower."}}}, "HSE06": {"method": {"name": "HSE06 supercell at one k-point, with the atoms relaxed from where r²SCAN left them after a search in PBEsol, and corrected for its size, with r²SCAN's changes of energy in a larger supercell of 168 atoms", "program": "Our DFT code, after the semilocal runs in VASP 6.6.1, with our own scripts for the search, the relaxations and the size correction", "known_error": "As it's run here, against 9 measured levels of interstitials (all in Si or Ge), this method was 0.13 eV off on average, or 12% of the gap (28% at worst), where guessing mid-gap is 26% off. Any that it didn't find in the gap (2) count as at its edge. That missed our pass mark, since it lacked over a fifth of the levels. It gave no value for 1 more. The tests of the method as it's run here weren't blind: the calculation, and our rules for which values count, were refined after results on those cases had been seen, though nothing was fitted to them."}, "values": {"host_band_gap_eV": 6.13, "stable_charges": null, "transition_levels": [{"charges": "+2/0", "above_valence_band_eV": null, "below_conduction_band_eV": null}]}}, "DD-RSH-CAM": {"method": {"name": "DD-RSH-CAM supercell at one k-point, with the atoms relaxed from where r²SCAN left them after a search in PBEsol, and corrected for its size, with r²SCAN's changes of energy in a larger supercell of 168 atoms", "program": "Our DFT code, after the semilocal runs in VASP 6.6.1, with our own scripts for the search, the relaxations and the size correction", "known_error": "As it's run here, against 9 measured levels of interstitials (all in Si or Ge), this method was 0.23 eV off on average, or 20% of the gap (54% at worst), and mostly too high, where guessing mid-gap is 26% off. Any that it didn't find in the gap (2) count as at its edge. That missed our pass mark, since it lacked over a fifth of the levels. It gave no value for 1 more. The tests of the method as it's run here weren't blind: the calculation, and our rules for which values count, were refined after results on those cases had been seen, though nothing was fitted to them."}, "values": {"host_band_gap_eV": 7.26, "stable_charges": null, "transition_levels": [{"charges": "+2/0", "above_valence_band_eV": null, "below_conduction_band_eV": null}]}}}, "formation_energy_from_the_elements_in_mid_gap": {"about": "The guest comes from its element at 0 K, and any atom that it replaces returns to its own, so no compound limits their chemical potentials. The Fermi level is in the middle of HSE06's gap, and each method has its own lowest charge there. The elements have r²SCAN's structures and magnetic orders in each method, but for weak moments and moves worth under 0.05 eV, and any change that r²SCAN found in a larger supercell is added in each. Unless it's noted otherwise, the r²SCAN and rev-vdW-DF2 values are VASP's, shifted by our DFT code's difference from it on single points in r²SCAN. The HSE06 value comes from the same code and supercells as its levels, with no dispersion forces. The rev-vdW-DF2 value comes from single points in VASP on r²SCAN's structures and spins, at each charge within 0.5 eV of the lowest in r²SCAN. HSE06's and rev-vdW-DF2's formation energies haven't been checked against measurements.", "r²SCAN": {"program": "VASP, shifted towards our DFT code", "charge": 2, "energy_eV": 1.37}, "HSE06": {"program": "our DFT code", "charge": 2, "energy_eV": 1.61, "by_charge_with_fermi_level_at_valence_band_top_eV": {"+2": -4.52}}, "rev-vdW-DF2": {"program": "VASP, shifted towards our DFT code", "charge": 2, "energy_eV": 1.32}, "agreement": {"on_the_sign": "they agree", "spread_eV": 0.29, "spread_as_percent_of_the_mean_size": 20}}, "explaining_quantities": {"about": "These are for the first supercell, and the charges that came out stable, except those whose energy is only an estimate. Each functional relaxes from the last one's structure, and stops once it's predicted to gain under 8 meV more (16 in r²SCAN, after its first step), so distances may be a few hundredths of an Å off its own minimum, or still the last one's. One k-point can split bonds that should be equal, by as much as 6% for a soft centre in a narrow gap, and so a splitting of that size doesn't show a real distortion. A guest's move off its site may be false too. Orbitals are Kohn–Sham ones at the supercell's one k-point, which misses the band edges, and count from that functional's own valence-band top with no correction for the cell's charge, so they aren't transition levels. The nearest atoms needn't all be bonded.", "host_band_edges_on_r²SCAN's_structure_with_the_mean_potentials_aligned": {"r²SCAN": {"valence_band_top_eV": 0.0, "conduction_band_bottom_eV": 5.33}, "HSE06": {"valence_band_top_eV": -0.71, "conduction_band_bottom_eV": 5.42}}, "host_static_permittivity_in_r²SCAN_principal_values": [7.6, 7.8, 7.8], "r²SCAN": {"moments_and_shares": "within VASP's atomic spheres", "by_charge": {"+2": {"is_settled": false, "no_atom_moved_in_this_functional": true, "nearest_atoms_Å": {"N": [2.22, 2.45, 2.46, 2.46, 2.58, 2.58, 2.59]}, "largest_move_of_a_host_atom_Å": 0.16, "the_cell's_moment_μB": 0, "highest_filled_orbital": {"eV": -0.18, "percent_on_the_guest": 0}, "lowest_empty_orbital": {"eV": 5.09, "percent_on_the_guest": 32}}, "-1": {"is_settled": false, "nearest_atoms_Å": {"N": [1.92, 1.93, 1.99, 2.09]}, "largest_move_of_a_host_atom_Å": 2.59, "the_cell's_moment_μB": 1, "moment_on_the_guest_μB": 0.0, "highest_filled_orbital": {"eV": 2.69, "percent_on_the_guest": 1}, "lowest_empty_orbital": {"eV": 4.18, "percent_on_the_guest": 1}}, "-2": {"is_settled": false, "nearest_atoms_Å": {"N": [1.94, 1.95, 1.99, 2.07]}, "largest_move_of_a_host_atom_Å": 2.69, "the_cell's_moment_μB": 0, "highest_filled_orbital": {"eV": 2.8, "percent_on_the_guest": 1}, "lowest_empty_orbital": {"eV": 5.12, "percent_on_the_guest": 1}}, "-3": {"is_settled": false, "nearest_atoms_Å": {"N": [1.94, 1.99, 1.99]}, "largest_move_of_a_host_atom_Å": 2.97, "the_cell's_moment_μB": 1, "moment_on_the_guest_μB": 0.0, "highest_filled_orbital": {"eV": 2.8, "percent_on_the_guest": 1}, "lowest_empty_orbital": {"eV": 4.29, "percent_on_the_guest": 1}}, "-4": {"is_settled": false, "nearest_atoms_Å": {"N": [1.99, 2.0, 2.05]}, "largest_move_of_a_host_atom_Å": 2.87, "the_cell's_moment_μB": 0, "highest_filled_orbital": {"eV": 3.11, "percent_on_the_guest": 3}, "lowest_empty_orbital": {"eV": 5.29, "percent_on_the_guest": 0}}}}, "HSE06": {"moments_and_shares": "Hirshfeld's and Voronoi's, in our DFT code", "by_charge": {"+2": {"is_settled": false, "nearest_atoms_Å": {"N": [2.22, 2.46, 2.46, 2.46, 2.59, 2.59, 2.6]}, "largest_move_of_a_host_atom_Å": 0.16, "the_cell's_moment_μB": 0, "highest_filled_orbital": {"eV": -0.17, "percent_on_the_guest": 0}, "lowest_empty_orbital": {"eV": 5.83, "percent_on_the_guest": 25}}, "0": {"is_settled": false, "nearest_atoms_Å": {"N": [2.24, 2.24, 2.26, 2.39, 2.51, 2.69], "Si": [2.7]}, "largest_move_of_a_host_atom_Å": 0.89, "the_cell's_moment_μB": 0, "highest_filled_orbital": {"eV": 1.86, "percent_on_the_guest": 1}, "lowest_empty_orbital": {"eV": 6.18, "percent_on_the_guest": 6}}, "-2": {"is_settled": false, "nearest_atoms_Å": {"N": [1.94, 1.95, 1.99, 2.08]}, "largest_move_of_a_host_atom_Å": 2.7, "the_cell's_moment_μB": 0, "highest_filled_orbital": {"eV": 2.99, "percent_on_the_guest": 2}, "lowest_empty_orbital": {"eV": 5.96, "percent_on_the_guest": 1}}, "-3": {"is_settled": false, "nearest_atoms_Å": {"N": [1.94, 1.99, 1.99]}, "largest_move_of_a_host_atom_Å": 2.97, "the_cell's_moment_μB": 1, "moment_on_the_guest_μB": 0.05, "highest_filled_orbital": {"eV": 3.08, "percent_on_the_guest": 4}, "lowest_empty_orbital": {"eV": 5.01, "percent_on_the_guest": 4}}, "-4": {"is_settled": false, "nearest_atoms_Å": {"N": [2.0, 2.0, 2.04]}, "largest_move_of_a_host_atom_Å": 2.89, "the_cell's_moment_μB": 0, "highest_filled_orbital": {"eV": 3.4, "percent_on_the_guest": 6}, "lowest_empty_orbital": {"eV": 6.15, "percent_on_the_guest": 0}}}}, "DD-RSH-CAM": {"moments_and_shares": "Hirshfeld's and Voronoi's, in our DFT code", "by_charge": {"+2": {"is_settled": false, "nearest_atoms_Å": {"N": [2.22, 2.45, 2.46, 2.46, 2.6, 2.6, 2.61]}, "largest_move_of_a_host_atom_Å": 0.18, "the_cell's_moment_μB": 0, "highest_filled_orbital": {"eV": -0.17, "percent_on_the_guest": 0}, "lowest_empty_orbital": {"eV": 6.88, "percent_on_the_guest": 26}}, "0": {"is_settled": false, "nearest_atoms_Å": {"N": [2.21, 2.24, 2.29, 2.38, 2.74], "Si": [2.67]}, "largest_move_of_a_host_atom_Å": 0.9, "the_cell's_moment_μB": 0, "highest_filled_orbital": {"eV": 2.05, "percent_on_the_guest": 1}, "lowest_empty_orbital": {"eV": 7.28, "percent_on_the_guest": 8}}, "-2": {"is_settled": false, "nearest_atoms_Å": {"N": [1.94, 1.95, 1.99, 2.08]}, "largest_move_of_a_host_atom_Å": 2.7, "the_cell's_moment_μB": 0, "highest_filled_orbital": {"eV": 3.26, "percent_on_the_guest": 2}, "lowest_empty_orbital": {"eV": 7.06, "percent_on_the_guest": 1}}, "-3": {"is_settled": false, "nearest_atoms_Å": {"N": [1.94, 1.99, 1.99]}, "largest_move_of_a_host_atom_Å": 2.98, "the_cell's_moment_μB": 1, "moment_on_the_guest_μB": 0.05, "highest_filled_orbital": {"eV": 3.32, "percent_on_the_guest": 4}, "lowest_empty_orbital": {"eV": 6.15, "percent_on_the_guest": 4}}, "-4": {"is_settled": false, "nearest_atoms_Å": {"N": [2.0, 2.0, 2.03]}, "largest_move_of_a_host_atom_Å": 2.88, "the_cell's_moment_μB": 0, "highest_filled_orbital": {"eV": 3.66, "percent_on_the_guest": 7}, "lowest_empty_orbital": {"eV": 7.28, "percent_on_the_guest": 0}}}}}, "structure": {"host": {"relaxed_in": "r²SCAN", "relaxed_by": "our DFT code", "cell": {"a": 7.753, "c": 5.62}, "sites": [["Si", "6c", 0.082, 0.5124, 0], ["Si", "6c", 0.0863, 0.8328, 0.2922], ["N", "2a", 0, 0, 0.2929], ["N", "2b", "1/3", "2/3", 0.9444], ["N", "6c", 0.0034, 0.6852, 0.0387], ["N", "6c", 0.0456, 0.3902, 0.2727]], "starting_structure": "a calculated one from the Materials Project"}, "defect_in_r²SCAN": {"supercell_vectors_Å": [[3.876, -6.714, 5.62], [-7.753, 0.0, 5.62], [-3.876, -6.714, -5.62]], "the_16_nearest_atoms_from_the_guest_by_charge_Å": {"+2, not settled": [["N", 0.0, 0.0, 2.22], ["N", -1.09, -1.74, -1.35], ["N", -0.96, 1.81, -1.35], ["N", 2.05, -0.07, -1.35], ["N", -2.58, 0.09, 0.12], ["N", 1.22, -2.28, 0.12], ["N", 1.37, 2.19, 0.12], ["Si", -2.35, -1.64, -0.12], ["Si", 2.6, -1.22, -0.12], ["Si", -0.24, 2.86, -0.12], ["N", -1.69, -2.16, 1.4], ["N", -1.03, 2.54, 1.4], ["N", 2.72, -0.38, 1.4], ["Si", -2.58, 1.1, -1.3], ["Si", 0.34, -2.78, -1.3], ["Si", 2.25, 1.69, -1.3]], "-1, not settled": [["N", 1.39, 1.28, -0.37], ["N", -0.37, -1.23, -1.44], ["N", 0.08, -0.82, 1.81], ["N", -1.71, 1.13, 0.4], ["N", 2.37, -1.2, 0.3], ["Si", -2.55, -0.68, 0.58], ["Si", 2.78, 0.49, 0.09], ["Si", 1.52, -1.66, 1.77], ["Si", -1.09, -0.51, -2.76], ["Si", 1.05, 2.84, 0.07], ["Si", -0.42, -2.85, -1.16], ["Si", -2.38, 1.68, -1.11], ["N", -1.45, 1.2, -2.49], ["Si", -1.39, 2.21, 1.73], ["Si", -0.99, -0.42, 2.99], ["N", 0.14, 3.02, 1.57]], "-2, not settled": [["N", -0.19, -1.22, -1.5], ["N", 1.44, 1.28, -0.35], ["N", 0.19, -0.79, 1.82], ["N", -1.65, 1.2, 0.39], ["Si", -2.57, -0.66, 0.54], ["N", 2.48, -1.19, 0.3], ["Si", 2.85, 0.5, 0.09], ["Si", 1.61, -1.64, 1.76], ["Si", -0.99, -0.49, -2.76], ["Si", 1.12, 2.85, 0.07], ["Si", -2.29, 1.72, -1.13], ["Si", -0.31, -2.83, -1.17], ["N", -1.33, 1.23, -2.49], ["Si", -1.32, 2.25, 1.72], ["Si", -0.91, -0.4, 2.97], ["N", 0.22, 3.06, 1.57]], "-3, not settled": [["N", -0.18, -1.26, -1.47], ["N", 1.5, 1.23, -0.37], ["N", -1.38, 1.41, 0.26], ["N", 0.25, -0.85, 1.78], ["N", 2.56, -1.24, 0.27], ["Si", -2.61, -1.19, 0.58], ["Si", 1.69, -1.68, 1.72], ["Si", 2.91, 0.46, 0.04], ["Si", -0.93, -0.52, -2.77], ["Si", -2.19, 1.72, -1.14], ["Si", 1.16, 2.8, 0.03], ["Si", -1.22, 2.27, 1.66], ["Si", -0.86, -0.43, 2.91], ["N", -1.27, 1.19, -2.54], ["Si", -0.2, -2.89, -1.2], ["N", 0.32, 3.07, 1.55]], "-4, not settled": [["N", 0.07, -1.22, -1.55], ["N", -1.14, 1.63, 0.18], ["N", 0.44, -0.78, 1.79], ["N", 1.59, 1.23, -0.37], ["Si", -2.4, -1.08, 0.53], ["Si", -0.77, -0.47, -2.78], ["Si", -2.04, 1.8, -1.18], ["Si", -0.72, -0.39, 2.87], ["Si", 1.85, -1.63, 1.7], ["N", 2.73, -1.2, 0.24], ["Si", -1.07, 2.36, 1.64], ["N", -1.12, 1.24, -2.57], ["Si", 3.03, 0.5, 0.01], ["Si", 1.25, 2.81, 0.02], ["Si", -0.04, -2.83, -1.24], ["N", -1.18, 1.29, 3.02]]}}}, "notes": {"on all the methods": ["Charges from +2 to −4 were calculated, in a supercell of 84 atoms whose images lie 9.6 Å apart. There, at one mean-value k-point, away from Γ, VASP relaxed 133 defect structures with PBEsol, and then, with r²SCAN, the best at each charge that the defect held. A relaxation stops, often at its first step in the second functional, once it is predicted to gain under 4 meV more in the first or 8 meV in the second (16 after its first step), and that gain is counted. One that runs out of steps may have up to 50 meV left. The size correction (after Kumagai and Oba) uses a static permittivity of 7.6 to 7.8 by axis. Of the structures in PBEsol, 76 began from random places, at charges of +2, +1, 0, −1, −2, −3 and −4. Where PBEsol left other forms near the best there, the lowest few were relaxed in r²SCAN too. Last, two in PBEsol began from the best structure of a nearby charge. That stage, with its finds carried to nearby charges, lowered the first supercell's own state by 0.07 eV at +1, 0.22 eV at 0, 1.00 eV at −1, 1.70 eV at −2, 2.57 eV at −3 and 2.76 eV at −4. Since the first supercell's size can decide between close structures, one more of them, at a charge of +2, was relaxed in r²SCAN in a larger one too. No clearly lower state came of that.", "Only its likeliest places and some random ones were calculated, so a lower one may have been missed.", "A guest that takes a host atom's site, and leaves that atom between the others, can count as this defect too, but the search often misses such forms. The values aren't compared with those of the two as separate defects, which may cost less.", "Only the nearest neighbours are listed, so longer bonds may be left out.", "Every value leaves out spin–orbit coupling, which in r²SCAN hardly changes the host's gap.", "The host was relaxed with its symmetry kept. On a coarser k-mesh that both codes took, VASP's gap with the supercell's PAW files differs from our DFT code's in HSE06 by +0.006 eV (+0.1%), and in DD-RSH-CAM by +0.043 eV (+0.6%). The conduction-band bottom is set by our DFT code's gap, so depths below it from VASP's cells would change by as much against VASP's own.", "DD-RSH-CAM's share of exact exchange comes from the electronic permittivity in r²SCAN, and wasn't made self-consistent. Fitted to the screening in the random-phase approximation on r²SCAN's bands, its inverse range is 1.46 Å⁻¹.", "The search can still miss a lower structure. In 91 settled defects of a random sample, twelve further random starting structures at each charge that they held lowered the least energy at some Fermi level by over 0.1 eV in 11, in r²SCAN's first supercell. The median of those falls was 0.4 eV (17% of the gap), and the largest 1.9 eV. Counting unstable charges too, 27 of 424 states fell by over 0.1 eV. This record's values include no such further random structures.", "At a charge of +1 and 0, the stage with random starts replaced the search's earlier state, for a gain of under 0.5 eV. That earlier state didn't go on to any larger supercell or hybrid, where it could be the lower. ", "To scale any error here, 0.1 eV is 1.6% of this crystal's gap in HSE06. The tests and other runs of ours that the methods' notes cite mostly used earlier builds of the programs."], "on r²SCAN": ["Aligned by the mean electrostatic potential, HSE06's valence-band top lies 0.71 eV below r²SCAN's, and its conduction-band bottom 0.09 eV above r²SCAN's, whose gap is 5.33 eV with the supercell's settings. Unless it is said below, a deep level stays put while those edges move, so its depth changes by that edge's shift.", "With r²SCAN, VASP also relaxed the states that are stable or nearly so in a larger supercell, of 168 atoms whose images lie 13.4 Å apart, and corrected them likewise. That changed their energies by +0.03 eV at +2, +0.02 eV at +1, −0.05 eV at 0, 0.00 eV at −1, +0.05 eV at −2, +0.20 eV at −3 and +0.44 eV at −4. The results include those changes, while the structures and the relaxation that follows a capture are the first cell's. Any other charge takes the change of the nearest one that was repeated. Counting from the valence-band top, the first cell alone gave (+2/−1) at 4.47 eV; (−1/−2) at 4.55 eV; (−2/−3) at 5.25 eV; (−3/−4) at 5.56 eV. Not all of that is settled. A still larger cell might move (−2/−3) and (−3/−4) by up to as much again, either way.", "At a charge of +2, it has 7 N at 2.22 to 2.59 Å. At a charge of −1, with one unpaired electron and 53% of the atoms' spin on one Si, it has 4 N at 1.92 to 2.09 Å, and one Si atom has moved 2.6 Å away from it. At a charge of −2, it has 4 N at 1.94 to 2.07 Å, and one Si atom has moved 2.7 Å away from it. At a charge of −3, with one unpaired electron and 54% of the atoms' spin on one Si, it has 4 N at 1.94 to 1.99 Å, and one Si atom has moved 3.0 Å away from it.", "From its element at 0 K, whatever else that would form, it costs 1.00 eV less.", "The following capture's numbers are only for information, and aren't settled, since the energy of one of its two charges isn't. At a charge of −1 the defect can capture a hole from the valence-band top, which frees 4.35 eV. Its luminescence isn't settled, since too much of its relaxation depends on how the final state lies in the supercell, so these numbers are only for information. The atoms then rearrange, by 20.4 amu^½ Å in mass-weighted distance, and give 1.14 eV to phonons, so the emission peaks at 3.20 eV. Of that relaxation, 0.19 eV is the correction for the cell's size, mostly for the ions' polarisation beyond it. The motion and its forces are only those within the cell. An atom moves by 1.5 Å or more, even to the nearest copy of the final structure. Any error in HSE06's gap passes into these energies. So this capture's relaxation probably includes a step from one well to another, which one pair of parabolas doesn't describe, and no phonon energy, Huang–Rhys factor, barrier or width is given. The two charges' structures weren't found in matching places and orientations, and copies that are alike in the crystal can differ in energy in this supercell at its one k-point. So the final state was relaxed again from its copy nearest the initial structure, and ended 0.45 eV lower. The relaxation above is to the state as first found, and is unsure by at least that difference, which is 40% of it. This capture is at the level (0/−1), 4.35 eV above the valence-band top and 1.78 eV below the conduction-band bottom. That isn't among the levels above, since the state at a charge of 0 misses being stable by 0.11 eV where it comes nearest. In that state, it has 6 N at 2.13 to 2.59 Å. The guest has a host atom's site at a charge of −1 but not at 0, so the zero-phonon line and any relaxation energy include that rearrangement, which a capture may not bring about.", "At a charge of −1 or −2 or −3 or −4 the defect has more electrons than its kind usually holds. The extra electrons may be trapped on the host's atoms beside it, and no run shows whether they would be lower if trapped far away. The search stops at a charge of −4, though the defect may have room for more electrons. So a level may be missing, and the formation energy too high where the Fermi level is high.", "The closed shell at a charge of 0 came out unstable beside a stable open one, from whose structure it may not have been started. So a lower form or spin of it may have been missed, and its energy and levels aren't settled. A charge more negative than 0 would be unusual for this defect, and isn't counted. Whether a charge more negative than 0 is stable isn't known, since that turns on an energy that this method can't give.", "These numbers aren't settled, and are only for information. The charges that came out stable are +2, −1, −2, −3 and −4. With the Fermi level at the valence-band top, the formation energy came out at 5.27 eV at a charge of 0, 9.62 eV at −1, 14.22 eV at −2, 19.62 eV at −3 and 25.43 eV at −4. Counted from the valence-band top, the runs put the level (+2/−1) at 4.46 eV, the level (−1/−2) at 4.60 eV, the level (−2/−3) at 5.40 eV and the level (−3/−4) at 5.81 eV.", "N₂ is taken as no richer than at 1000 K and 1 bar, and all else is at 0 K. With the Fermi level less than 1.88 eV above the valence-band top its energy is below zero, so it would form until it had pushed the Fermi level back.", "HSE06 often makes so wide a gap too narrow, by a few tenths of an eV or, in the widest, by over 2 eV, so levels may lie further from one edge or both than is given, and one just inside the true gap may be missed. The edges' error also passes into the formation energies of charged states, and of those with a shallow or localised carrier.", "The chemical potentials rest on energies at 0 K in r²SCAN, by our DFT code, of the elements, the host and any competing phases, each relaxed within its symmetry and searched for lower magnetic states in small cells. Those phases were picked from lists of known and predicted crystals by earlier calculations and learned potentials' estimates, so one may have been missed. Unmeasured cells that seem to be only the host with a little of the guest weren't counted.", "At a charge of −1, −2, −3 and −4 it has in effect taken one Si's site in the first supercell, so the atom without a site is the host's."], "on HSE06": ["Our DFT code then relaxed the perfect cell and seven of the defect's structures in HSE06, on the same lattice. The perfect cell's atoms moved by up to 0.01 Å, which gained 0.01 eV, and the defect's structures were given the same moves beforehand. The valence-band top and the gap of 6.13 eV are HSE06's by our DFT code for the crystal's own cell, whose atoms were relaxed likewise, but on a k-mesh and with its symmetry kept. That hardly changed the gap.", "The study in r²SCAN has these doubts. The closed shell at a charge of 0 came out unstable beside a stable open one, from whose structure it may not have been started. So a lower form or spin of it may have been missed, and its energy and levels aren't settled. A charge more negative than 0 would be unusual for this defect, and isn't counted. Whether a charge more negative than 0 is stable isn't known, since that turns on an energy that this method can't give. The hybrid started only from its structures, so a level beside a charge of 0 and −1 isn't settled here either.", "At each structure's end our DFT code searched for a lower electronic state, with the net spin free. The atoms were held in that search, so it can miss a state that is lower only once they have moved. For the states that count it found none more than 0.03 eV lower.", "With r²SCAN, VASP also relaxed the states that are stable or nearly so in a larger supercell, of 168 atoms whose images lie 13.4 Å apart, and corrected them likewise. That changed their energies by +0.03 eV at +2, +0.02 eV at +1, −0.05 eV at 0, 0.00 eV at −1, +0.05 eV at −2, +0.20 eV at −3 and +0.44 eV at −4. HSE06 wasn't run in that cell, and its energies at those charges are given the same changes. A still larger cell might move a level by up to as much again, either way. Any other charge takes the change of the nearest one that was repeated.", "As the Fermi level rises through the gap, the defect's charge seems to go from +2 to 0, then −2, then −3, then −4. (+2/0) isn't settled, and came out 4.19 eV above the valence-band top and 1.95 eV below the conduction-band bottom. It takes more than one electron at once (negative U), and there the charge +1 lies 0.37 eV higher. (0/−2) isn't settled, and came out 4.65 eV above the valence-band top and 1.48 eV below the conduction-band bottom. It takes more than one electron at once (negative U), and there the charge −1 lies 0.22 eV higher. (−2/−3) isn't settled, and came out 5.37 eV above the valence-band top and 0.76 eV below the conduction-band bottom. (−3/−4) isn't settled, and came out 5.65 eV above the valence-band top and 0.48 eV below the conduction-band bottom.", "Counting from the valence-band top, the study from r²SCAN's energies, in the same gap, has (+2/−1) at 4.46 eV; (−1/−2) at 4.60 eV; (−2/−3) at 5.40 eV; (−3/−4) at 5.81 eV. Not all of that study's levels are settled.", "At a charge of +2, it has 7 N at 2.22 to 2.60 Å. At a charge of 0, it has 6 N at 2.24 to 2.69 Å and 1 Si at 2.70 Å, and one Si atom has moved 0.9 Å away from it. At a charge of −2, it has 4 N at 1.94 to 2.08 Å, and one Si atom has moved 2.7 Å away from it. At a charge of −3, with one unpaired electron and 47% of the atoms' spin on one Si, it has 4 N at 1.94 to 1.99 Å, and one Si atom has moved 3.0 Å away from it.", "The defect's own relaxation in HSE06 gained 0.00 eV at +2, 0.01 eV at +1, 0.53 eV at 0, 0.01 eV at −1, 0.01 eV at −2, 0.01 eV at −3 and 0.01 eV at −4.", "The following capture's numbers are only for information, and aren't settled, since one of its two states isn't counted as stable. Of that relaxation, 0.17 eV is the correction for the cell's size, mostly for the ions' polarisation beyond it. The motion and its forces are only those within the cell. By the forces that set off that motion, the phonons' mean energy is 64 meV, and so the Huang–Rhys factor is 38. That makes the band 0.92 eV wide at half its height in the cold, and 1.00 eV at 300 K. The two states' parabolas cross 0.21 eV up, which is the classical barrier to capture without light. Any error in HSE06's gap passes into these energies. That isn't among the levels above, since the state at a charge of +1 misses being stable by 0.37 eV where it comes nearest. In that state, with one unpaired electron and 34% of the atoms' spin on one Mg, it has 4 N at 2.15 to 2.62 Å.", "At a charge of −2 or −3 or −4 the defect has more electrons than its kind usually holds. The extra electrons may be trapped on the host's atoms beside it, and no run shows whether they would be lower if trapped far away. The search stops at a charge of −4, though the defect may have room for more electrons. So a level may be missing where the Fermi level is high.", "HSE06 often makes so wide a gap too narrow, by a few tenths of an eV or, in the widest, by over 2 eV, so levels may lie further from one edge or both than is given, and one just inside the true gap may be missed.", "At a charge of −2, −3 and −4 it has in effect taken one Si's site in the first supercell, so the atom without a site is the host's."], "on DD-RSH-CAM": ["Our DFT code then relaxed the perfect cell and seven of the defect's structures in DD-RSH-CAM, on the same lattice. The perfect cell's atoms moved by up to 0.02 Å, which gained 0.04 eV, and the defect's structures were given the same moves beforehand. The valence-band top and the gap of 7.26 eV are DD-RSH-CAM's by our DFT code for the crystal's own cell, whose atoms were relaxed likewise, but on a k-mesh and with its symmetry kept. That widened the gap by 0.02 eV. DD-RSH-CAM's share of exact exchange falls from 100% at short range to 25% at long range, which is the inverse of the crystal's electronic permittivity, and is half way between at 0.3 Å.", "The study in r²SCAN has these doubts. The closed shell at a charge of 0 came out unstable beside a stable open one, from whose structure it may not have been started. So a lower form or spin of it may have been missed, and its energy and levels aren't settled. A charge more negative than 0 would be unusual for this defect, and isn't counted. Whether a charge more negative than 0 is stable isn't known, since that turns on an energy that this method can't give. The hybrid started only from its structures, so a level beside a charge of 0 and −1 isn't settled here either.", "At each structure's end our DFT code searched for a lower electronic state, with the net spin free. The atoms were held in that search, so it can miss a state that is lower only once they have moved. For the states that count it found none more than 0.03 eV lower.", "With r²SCAN, VASP also relaxed the states that are stable or nearly so in a larger supercell, of 168 atoms whose images lie 13.4 Å apart, and corrected them likewise. That changed their energies by +0.03 eV at +2, +0.02 eV at +1, −0.05 eV at 0, 0.00 eV at −1, +0.05 eV at −2, +0.20 eV at −3 and +0.44 eV at −4. DD-RSH-CAM wasn't run in that cell, and its energies at those charges are given the same changes. A still larger cell might move a level by up to as much again, either way. Any other charge takes the change of the nearest one that was repeated.", "As the Fermi level rises through the gap, the defect's charge seems to go from +2 to 0, then −2, then −3, then −4. (+2/0) isn't settled, and came out 4.89 eV above the valence-band top and 2.38 eV below the conduction-band bottom. It takes more than one electron at once (negative U), and there the charge +1 lies 0.31 eV higher. (0/−2) isn't settled, and came out 5.33 eV above the valence-band top and 1.93 eV below the conduction-band bottom. It takes more than one electron at once (negative U), and there the charge −1 lies 0.17 eV higher. (−2/−3) isn't settled, and came out 6.03 eV above the valence-band top and 1.23 eV below the conduction-band bottom. (−3/−4) isn't settled, and came out 6.36 eV above the valence-band top and 0.90 eV below the conduction-band bottom.", "Counting from the valence-band top, the study from r²SCAN's energies, in HSE06's gap of 6.1 eV, has (+2/−1) at 4.46 eV; (−1/−2) at 4.60 eV; (−2/−3) at 5.40 eV; (−3/−4) at 5.81 eV. That puts (+2/−1) 1.67 eV, (−1/−2) 1.53 eV, (−2/−3) 0.73 eV and (−3/−4) 0.32 eV below HSE06's conduction-band bottom. Not all of that study's levels are settled.", "At a charge of +2, it has 7 N at 2.22 to 2.61 Å. At a charge of 0, it has 5 N at 2.21 to 2.50 Å and 1 Si at 2.67 Å, and one Si atom has moved 0.9 Å away from it. At a charge of −2, it has 4 N at 1.94 to 2.08 Å, and one Si atom has moved 2.7 Å away from it. At a charge of −3, with one unpaired electron and 47% of the atoms' spin on one Si, it has 4 N at 1.94 to 1.99 Å, and one Si atom has moved 3.0 Å away from it.", "The defect's own relaxation in DD-RSH-CAM gained 0.01 eV at +2, 0.01 eV at +1, 0.63 eV at 0, 0.02 eV at −1, 0.02 eV at −2, 0.03 eV at −3 and 0.02 eV at −4.", "The following capture's numbers are only for information, and aren't settled, since one of its two states isn't counted as stable. The atoms then move, by 6.1 amu^½ Å in mass-weighted distance, and give 2.50 eV to phonons, so the emission peaks at 2.08 eV. Of that relaxation, 0.17 eV is the correction for the cell's size, mostly for the ions' polarisation beyond it. The motion and its forces are only those within the cell. By the forces that set off that motion, the phonons' mean energy is 65 meV, and so the Huang–Rhys factor is 39. That makes the band 0.95 eV wide at half its height in the cold, and 1.03 eV at 300 K. The two states' parabolas cross 0.43 eV up, which is the classical barrier to capture without light. Any error in DD-RSH-CAM's gap passes into these energies. That isn't among the levels above, since the state at a charge of +1 misses being stable by 0.31 eV where it comes nearest. In that state, with one unpaired electron and 34% of the atoms' spin on one Mg, it has 3 N at 2.15 to 2.55 Å.", "At a charge of −2 or −3 or −4 the defect has more electrons than its kind usually holds. The extra electrons may be trapped on the host's atoms beside it, and no run shows whether they would be lower if trapped far away. The search stops at a charge of −4, though the defect may have room for more electrons. So a level may be missing where the Fermi level is high.", "At a charge of −2, −3 and −4 it has in effect taken one Si's site in the first supercell, so the atom without a site is the host's."]}, "run_times": ["HSE06 single point, with a search for lower states, in our DFT code, 2 runs (84 to 85 atoms): 182 to 607 s each on 8 vCPUs (AMD EPYC, Intel Xeon).", "HSE06 relaxation, with a search for lower states, in our DFT code, 10 runs (84 to 85 atoms): 106 to 673 s each on 8 vCPUs (AMD EPYC, Intel Xeon).", "HSE06 band edges of the host in our DFT code (28 atoms): 16 s on 16 vCPUs (AMD EPYC).", "HSE06 relaxation of the host's own cell in our DFT code (28 atoms): 45 s on 8 vCPUs (AMD EPYC).", "HSE06 band edges of the host in our DFT code (28 atoms): 135 s on 8 vCPUs (Intel Xeon).", "DD-RSH-CAM single point, with a search for lower states, in our DFT code, 2 runs (84 to 85 atoms): 237 to 420 s each on 8 vCPUs (AMD EPYC, Intel Xeon).", "DD-RSH-CAM relaxation, with a search for lower states, in our DFT code, 10 runs (84 to 85 atoms): 117 to 1,383 s each on 8 vCPUs (AMD EPYC, Intel Xeon).", "DD-RSH-CAM band edges of the host in our DFT code (28 atoms): 34 s on 16 vCPUs (AMD EPYC).", "DD-RSH-CAM relaxation of the host's own cell in our DFT code (28 atoms): 90 s on 8 vCPUs (AMD EPYC).", "DD-RSH-CAM band edges of the host in our DFT code (28 atoms): 92 s on 8 vCPUs (AMD EPYC).", "HSE06 single point of a reference in our DFT code (2 atoms): 24 s on 8 vCPUs (AMD EPYC).", "r²SCAN single point, with a search for lower states, in our DFT code, 6 runs (84 to 85 atoms): 33 to 105 s each on 8 vCPUs (AMD EPYC, Intel Xeon).", "r²SCAN single point of a reference in our DFT code (2 atoms): 3 s on 8 vCPUs (AMD EPYC).", "G₀W₀ of the host in our DFT code (28 atoms): 11 s on 16 vCPUs (AMD EPYC).", "G₀W₀ of a doped supercell in our DFT code, 4 runs (85 atoms): 41 to 54 s each on 16 vCPUs (AMD EPYC, Intel Xeon)."]}